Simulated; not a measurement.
{"formula": "KLuTe2", "space_group": "R-3m", "property": "relaxed structure and formation energy", "method": {"name": "r²SCAN+rVV10", "program": "dft"}, "notes": ["A learned potential took the relaxation's first steps, and DFT finished it. No distortion of lower symmetry was looked for, except any that an order of spins or orbitals brings, so the crystal may be unstable against one.", "The values with spin–orbit coupling rest on a further run, with no atom moved. All the others leave it out.", "The hull is built from a list of measured and predicted phases of these elements, in the same method. Most of those were relaxed by a learned potential and then loosely by DFT, which in a few left the potential's cell as it was.", "The formation energy is relative to bcc K, hcp Lu (ferromagnetic in r²SCAN+rVV10, unlike the real metal; the moments lower that metal by about 25 meV per Lu atom) and trigonal Te.", "Our list of phases has no other structure of this formula, so none was compared.", "The gap in r²SCAN+rVV10 is typically 20 to 30% too narrow, by our tests.", "With spin–orbit coupling a gap in r²SCAN+rVV10 is usually too narrow, so it needn't be nearer the real one than the gap without."], "values": {"formation_energy_eV_per_atom": -1.574, "energy_above_hull_meV_per_atom": 0, "cohesive_energy_eV_per_atom": 4.2, "band_gap_eV": 1.61, "gap_is_direct": false, "least_direct_gap_eV": 2.66, "density_g_per_cm3": 5.78, "volume_Å3_per_atom": 33.7, "magnetic_order": "none", "formation_energy_with_spin_orbit_eV_per_atom": -1.565, "band_gap_with_spin_orbit_eV": 1.3, "least_direct_gap_with_spin_orbit_eV": 2.29, "dimensions_of_bonding": 3, "is_polar": false, "nearest_neighbours_Å": {"Lu–Te": 3.04, "K–Te": 3.47}, "neighbours": {"K": "6 Te at 3.47 Å [KTe₆ octahedron, angles 79 to 101°]", "Lu": "6 Te at 3.04 Å [LuTe₆ octahedron]", "Te": "3 Lu at 3.04 Å and 3 K at 3.47 Å"}, "lowest_mixture_of_other_formulas": [{"formula": "Lu2Te3", "space_group": "Fddd", "share_of_atoms": 0.625, "formation_energy_eV_per_atom": -1.55, "structure_is_from": "the Materials Project"}, {"formula": "K2Te", "space_group": "Fm-3m", "share_of_atoms": 0.375, "formation_energy_eV_per_atom": -1.205, "structure_is_from": "the Materials Project"}], "energy_above_that_mixture_meV_per_atom": -154}, "structure": {"cell": {"a": 4.386, "c": 24.275}, "sites": [["K", "3a", 0, 0, 0], ["Lu", "3b", 0, 0, 0.5], ["Te", "6c", 0, 0, 0.2359]], "relaxed_in": "r²SCAN+rVV10", "before_relaxation": {"source": "a calculated one, made by putting other elements into a structure from the Materials Project or the Crystallography Open Database and relaxing it with the learned potential PET-OMat", "space_group": "R-3m", "cell": {"a": 4.432, "c": 24.69}, "sites": [["K", "3a", 0, 0, 0], ["Lu", "3b", 0, 0, 0.5], ["Te", "6c", 0, 0, 0.2346]]}}, "notes_on_the_results": {"notes": ["Through its 6 Te, Lu shares edges with 6 Lu. That count leaves out K.", "The relaxed crystal is itself among the listed phases, one built by analogy with a form of KErTe₂.", "No moments survive from a start with parallel spins.", "The band gap is indirect, from Γ to the zone-boundary point k = (0, 0.5, 1). The least direct gap lies at Γ. Here k is in the reciprocal axes of the conventional cell."], "on_the_method": {"known_error": "On compounds with a large volume per atom in our tests, it missed measured formation enthalpies by 0.06 eV per atom and volumes by 1.7% on average. Its competing phases and elements may have used any of our builds. Put on one zero, their energies agreed within 0.13 meV per atom in nine of ten, but about one magnetic run in fifty ended in another state."}}, "run_times": {"relaxation_and_ground_state": ["r²SCAN+rVV10 single point, 3 runs (4 atoms): from 4 s (49 k-points) to 10 s (338 k-points) on 4 vCPUs (Intel Xeon), summing to 21 s.", "r²SCAN+rVV10 relaxation (4 atoms, 81 k-points, 5 steps): 5 s on 4 vCPUs (AMD EPYC 9R45).", "r²SCAN+rVV10 single point with band energies, 2 runs (4 atoms, 81 k-points): 5 s (bands at 8 k-points) and 9 s (bands at 51 k-points) on 4 vCPUs (Intel Xeon 6975P-C).", "r²SCAN+rVV10+SOC single point with band energies, 2 runs (4 atoms, 49 k-points): 10 s (bands at 9 k-points) and 14 s (with a search for the band edges over many further k-points) on 4 vCPUs (Intel Xeon 6975P-C).", "Together these used 4.3 vCPU-minutes."]}}